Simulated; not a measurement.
{"material": "Re on O-terminated diamond(001)", "family": "contacts to diamond", "design": {"semiconductor": "diamond", "face": "(001)", "contact": "Re", "termination": "O"}, "name": "Re on O-terminated diamond(001)", "semiconductor": "diamond", "semiconductor_face": "(001)", "contact": "Re", "contact_structure": "hcp", "contact_space_group": "P6_3/mmc", "spin": "none, so any magnetic order is left out", "terminating_element": "O", "segregated_element": null, "method": "Periodic cells of alternating semiconductor and contact, each with two interfaces and its own orientation of the contact, which takes the strain. The learned potential PET-MAD chose each cell's endings and arrangement. Our DFT code then relaxed all but the semiconductor's middle in r²SCAN (PAW, 480 eV). A barrier joins r²SCAN's Fermi level to the bulk's HSE06 band edges through the electrostatic potential in that middle, with spin–orbit coupling in the valence edge. It and the interface energy are means of the cell's two interfaces. The interface energy is against the bulk semiconductor and the strained contact, whose strain energy is the learned potential's, at the chemical potentials given, which are in the middle of any range that is left free, and against the pure element for any added atoms. That with no reservoir has each cell at the potentials that favour it least, of those that the two crystals allow. A relaxation has settled once its forces are under 0.12 eV/Å and the next step promises under 0.03 eV, or once they are under 0.35 eV/Å and two steps have gained under 0.03 eV.", "check_against_measurements": {"summary": "This method failed its comparison with measurements on such contacts. Against published hole barriers of 38 contacts on bare or terminated diamond, it was 0.62 eV off (root mean square), and 0.31 eV too high on average. The difference between two contacts or terminations was 0.66 eV off, which ties with the 0.67 eV of predicting none. Compounds and interface energies are unchecked. That comparison came before terminated faces were made to keep their order, and a rerun of most of those cases was no better. The calculated gap is 5.30 eV, against a measured 5.47 (as quoted by Baumann and Nemanich, Journal of Applied Physics 83, 2072, 1998). So these values are this method's, and aren't known to be a real contact's.", "properties": {}}, "notes": ["with one cell, the barrier is that of the arrangement found, and another search could give a different one", "the interface energy includes the added atoms' binding, against their own gas or crystal, so it can be negative", "every interface is clean and at 0 K; the search lets the outer 3 to 4 Å of each crystal mix, which for a reactive metal can take up most or all of the contact, as that may be only 11 Å thick", "the search is short and can miss the lowest arrangement, and the barriers have no image lowering or band bending", "the k-mesh is shifted to leave out the zone's centre, so states at a band's very edge aren't sampled; a negative barrier means that the Fermi level lies in the band, and its size is rough", "VASP supplied the band edges' small steps from the k-mesh to the true extrema, and the spin–orbit shift", "each face has one terminating atom for each of its outer atoms, and the search favoured arrangements that keep that layer on it under the contact"], "electron_barrier_eV": 3.43, "hole_barrier_eV": 1.87, "hse06_band_gap_eV": 5.3, "interface_energy_J_per_m2": -0.4, "interface_energy_with_no_reservoir_J_per_m2": -0.4, "values_are": "means over the cells", "cells_without_a_result": 0, "barrier_standard_error_eV": 0.52, "barrier_standard_error_is": "from the 0.52 eV by which such a contact's cells usually scatter", "chemical_potentials_against_the_elements_eV": {"C": 0.0, "Re": 0.0}, "cells": [{"contact_face": "(10-11)", "contact_strains_percent": [4.1, -1.8], "area_angstrom2": 57.1, "formula": "C189O18Re56", "electron_barrier_eV": 3.43, "hole_barrier_eV": 1.87, "interface_energy_J_per_m2": -0.4, "k_mesh": [6, 4, 1], "largest_force_eV_per_angstrom": 0.322, "relaxation_settled": true, "thickest_mixed_layer_angstrom": 0.0, "contact_atoms": 56, "contact_atoms_over_3.6_angstrom_from_the_semiconductors": 40, "structure_from_the_learned_potential": {"lattice_angstrom": [[2.518, 5.035, 0.0], [-10.071, 2.518, 0.0], [-5.354, -1.033, 36.073]], "species": ["Re", "Re", "Re", "Re", "Re", "Re", "Re", "Re", "Re", "Re", "Re", "Re", "Re", "Re", "Re", "Re", "O", "O", "O", "O", "O", "O", "O", "O", "O", "C", "C", "C", "C", "C", "C", "C", "C", "C", "C", "C", "C", "C", "C", "C", "C", "C", "C", "C", "C", "C", "C", "C", "C", "C", "C", "C", "C", "C", "C", "C", "C", "C", "C", "C", "C", "C", "C", "C", "C", "C", "C", "C", "C", "C", "C", "C", "C", "C", "C", "C", "C", "C", "C", "C", "C", "C", "C", "C", "C", "C", "C", "C", "C", "C", "C", "C", "C", "C", "C", "C", "C", "C", "C", "C", "C", "C", "C", "C", "C", "C", "C", "C", "C", "C", "C", "C", "C", "C", "C", "C", "C", "C", "C", "C", "C", "C", "C", "C", "C", "C", "C", "C", "C", "C", "C", "C", "C", "C", "C", "C", "C", "C", "C", "C", "C", "C", "C", "C", "C", "C", "C", "C", "C", "C", "C", "C", "C", "C", "C", "C", "C", "C", "C", "C", "C", "C", "C", "C", "C", "C", "C", "C", "C", "C", "C", "C", "C", "C", "C", "C", "C", "C", "C", "C", "C", "C", "C", "C", "C", "C", "C", "C", "C", "C", "C", "C", "C", "C", "C", "C", "C", "C", "C", "C", "C", "C", "C", "C", "C", "C", "C", "C", "C", "C", "C", "C", "C", "C", "O", "O", "O", "O", "O", "O", "O", "O", "O", "Re", "Re", "Re", "Re", "Re", "Re", "Re", "Re", "Re", "Re", "Re", "Re", "Re", "Re", "Re", "Re", "Re", "Re", "Re", "Re", "Re", "Re", "Re", "Re", "Re", "Re", "Re", "Re", "Re", "Re", "Re", "Re", "Re", "Re", "Re", "Re", "Re", "Re", "Re", "Re"], "cartesian_positions_angstrom": [[-1.56, 3.301, -14.94], [-2.827, 0.791, -14.944], [-6.592, 4.646, -14.872], [-7.844, 2.124, -14.858], [-4.3, 3.25, -14.609], [-3.025, 5.777, -14.562], [0.798, 2.009, -14.495], [2.036, 4.58, -14.447], [-0.02, 4.021, -12.905], [-6.184, 2.78, -12.858], [-5.006, 5.396, -12.861], [-1.262, 1.595, -12.76], [-2.721, 3.936, -12.699], [-3.814, 1.539, -12.61], [-7.649, 5.158, -12.587], [-8.814, 2.77, -12.422], [0.102, 1.492, -11.164], [-5.16, 1.609, -11.139], [-7.54, 6.761, -11.076], [-2.496, 1.373, -11.066], [-0.01, 3.964, -10.971], [-2.58, 4.04, -10.833], [-4.975, 5.435, -10.814], [-7.568, 2.633, -10.54], [-7.485, 4.813, -10.479], [-7.521, 6.141, -9.869], [-5.018, 6.31, -9.839], [0.018, 1.747, -9.799], [-2.51, 1.769, -9.749], [-0.0, 3.406, -9.756], [-5.051, 1.824, -9.743], [-7.547, 3.72, -9.666], [-2.531, 3.4, -9.665], [-5.039, 3.345, -9.532], [-3.775, 1.37, -8.953], [-1.245, 1.37, -8.955], [1.278, 3.733, -8.95], [-6.287, 6.278, -8.947], [-3.775, 6.359, -8.931], [-8.831, 3.817, -8.886], [-1.253, 3.712, -8.878], [-3.795, 3.718, -8.845], [-6.275, 3.726, -8.823], [-1.26, 5.051, -8.104], [1.26, 5.053, -8.111], [-3.758, 5.042, -8.061], [-8.857, 2.52, -8.042], [-6.268, 5.029, -8.01], [-8.775, 5.044, -7.976], [-1.24, 2.529, -7.934], [-6.34, 2.493, -7.932], [-3.772, 2.506, -7.904], [0.003, 5.054, -7.181], [2.501, 5.037, -7.153], [-2.504, 5.043, -7.153], [-5.02, 5.041, -7.129], [-7.538, 5.036, -7.103], [0.021, 2.524, -7.088], [-7.587, 2.512, -7.102], [-2.505, 2.511, -7.062], [-5.052, 2.505, -7.062], [-7.556, 6.303, -6.238], [0.006, 3.795, -6.244], [0.004, 1.249, -6.232], [-2.508, 1.246, -6.225], [-5.05, 6.288, -6.225], [-2.508, 3.788, -6.223], [-5.04, 3.785, -6.213], [-2.524, 6.284, -6.217], [-7.565, 3.773, -6.217], [1.26, 3.79, -5.345], [-3.772, 1.25, -5.338], [-3.784, 6.288, -5.333], [-6.302, 6.295, -5.336], [-1.249, 3.788, -5.338], [-1.254, 1.253, -5.339], [-3.776, 3.787, -5.334], [-8.816, 3.776, -5.335], [-6.304, 3.78, -5.333], [-3.77, 2.518, -4.453], [-6.299, 5.036, -4.446], [-1.257, 2.516, -4.454], [1.266, 5.041, -4.451], [-3.782, 5.039, -4.444], [-8.816, 2.519, -4.447], [-6.295, 2.519, -4.45], [-1.256, 5.038, -4.449], [1.254, 2.52, -4.454], [-7.553, 2.518, -3.561], [-7.553, 5.036, -3.561], [-5.036, 2.518, -3.561], [-5.036, 5.036, -3.561], [-2.518, 2.518, -3.561], [-2.518, 5.036, -3.561], [0.0, 0.0, -3.561], [0.0, 2.518, -3.561], [0.0, 5.036, -3.561], [-7.553, 3.777, -2.67], [-7.553, 6.294, -2.67], [-5.036, 3.777, -2.67], [-5.036, 6.294, -2.67], [-2.518, 3.777, -2.67], [-5.036, 1.259, -2.67], [0.0, 1.259, -2.67], [0.0, 3.777, -2.67], [-2.518, 1.259, -2.67], [-3.777, 6.294, -1.78], [-6.294, 3.777, -1.78], [-3.777, 1.259, -1.78], [-3.777, 3.777, -1.78], [-1.259, 1.259, -1.78], [-1.259, 3.777, -1.78], [-6.294, 6.294, -1.78], [-8.812, 3.777, -1.78], [1.259, 3.777, -1.78], [-6.294, 2.518, -0.89], [-6.294, 5.036, -0.89], [-3.777, 2.518, -0.89], [-3.777, 5.036, -0.89], [-1.259, 2.518, -0.89], [-1.259, 5.036, -0.89], [-8.812, 2.518, -0.89], [1.259, 2.518, -0.89], [1.259, 5.036, -0.89], [-2.518, 5.036, 0.0], [-5.036, 2.518, 0.0], [0.0, 5.036, 0.0], [-2.518, 2.518, 0.0], [0.0, 0.0, 0.0], [0.0, 2.518, 0.0], [-5.036, 5.036, 0.0], [-7.553, 2.518, 0.0], [-7.553, 5.036, 0.0], [-2.518, 6.294, 0.89], [-5.036, 3.777, 0.89], [-2.518, 1.259, 0.89], [-2.518, 3.777, 0.89], [0.0, 1.259, 0.89], [0.0, 3.777, 0.89], [-5.036, 6.294, 0.89], [-7.553, 3.777, 0.89], [-7.553, 6.294, 0.89], [-1.259, 3.777, 1.78], [-3.777, 1.259, 1.78], [1.259, 3.777, 1.78], [-1.259, 1.259, 1.78], [-6.294, 6.294, 1.78], [-8.812, 3.777, 1.78], [-3.777, 3.777, 1.78], [-3.777, 6.294, 1.78], [-6.294, 3.777, 1.78], [-1.259, 5.036, 2.67], [-3.777, 2.518, 2.67], [1.259, 5.036, 2.67], [-1.259, 2.518, 2.67], [-8.812, 2.518, 2.67], [1.259, 2.518, 2.67], [-3.777, 5.036, 2.67], [-6.294, 2.518, 2.67], [-6.294, 5.036, 2.67], [0.0, 2.518, 3.561], [0.0, 5.036, 3.561], [-7.553, 5.036, 3.561], [0.0, 0.0, 3.561], [-5.036, 5.036, 3.561], [-7.553, 2.518, 3.561], [-2.518, 2.518, 3.561], [-2.518, 5.036, 3.561], [-5.036, 2.518, 3.561], [-5.041, 3.779, 4.443], [-5.032, 6.296, 4.448], [-0.0, 1.262, 4.45], [-7.55, 3.779, 4.443], [-2.522, 6.288, 4.446], [-7.549, 6.291, 4.442], [-0.003, 3.784, 4.452], [-2.514, 3.769, 4.46], [-2.518, 1.257, 4.455], [-8.809, 3.766, 5.321], [-3.775, 6.31, 5.325], [1.265, 3.797, 5.316], [-3.789, 3.77, 5.321], [-6.29, 6.28, 5.346], [-6.296, 3.797, 5.349], [-3.788, 1.24, 5.345], [-1.251, 1.282, 5.348], [-1.253, 3.778, 5.377], [1.262, 2.525, 6.163], [-3.783, 5.042, 6.171], [-3.806, 2.475, 6.209], [1.283, 5.086, 6.214], [-8.809, 2.458, 6.219], [-6.298, 2.579, 6.222], [-1.277, 5.016, 6.29], [-6.296, 5.041, 6.298], [-1.241, 2.538, 6.294], [-7.551, 2.516, 7.098], [-7.625, 5.045, 7.108], [-2.577, 2.523, 7.128], [-2.609, 5.029, 7.132], [0.053, 5.034, 7.143], [-10.049, 2.517, 7.136], [-5.059, 2.529, 7.141], [-4.967, 5.05, 7.15], [0.099, 2.519, 7.16], [-2.516, 1.264, 7.916], [-7.936, 3.767, 7.891], [-7.946, 6.307, 7.961], [-2.957, 3.766, 7.963], [-4.635, 6.319, 7.969], [-2.957, 6.308, 7.978], [0.448, 3.782, 7.995], [-4.616, 3.788, 7.991], [0.488, 1.236, 7.996], [-2.459, 1.267, 9.131], [-7.312, 3.762, 9.099], [-4.998, 1.254, 9.221], [-7.49, 6.279, 9.257], [-2.559, 3.757, 9.271], [-5.082, 6.3, 9.277], [0.133, 3.761, 9.321], [0.119, 1.274, 9.33], [-4.96, 3.838, 9.341], [-6.352, 5.04, 10.506], [-7.424, 2.636, 10.76], [-1.234, 3.761, 10.815], [-7.588, 7.495, 10.943], [-3.773, 3.665, 10.992], [-2.446, 1.299, 11.044], [1.014, 2.401, 11.023], [-2.575, 6.234, 11.146], [-4.596, 5.668, 12.685], [-5.853, 3.213, 12.721], [0.545, 4.476, 12.745], [-0.771, 2.006, 12.818], [-7.283, 5.583, 13.007], [-8.559, 3.084, 13.042], [-2.216, 4.44, 13.175], [-3.521, 1.948, 13.229], [0.817, 2.702, 14.89], [-4.274, 3.986, 14.894], [-0.462, 0.168, 14.893], [-5.563, 1.44, 14.891], [-6.93, 3.839, 15.18], [-1.859, 2.623, 15.26], [-5.683, 6.353, 15.164], [-0.601, 5.133, 15.228], [-8.902, 3.388, 16.964], [-3.872, 2.137, 16.971], [-7.639, 5.902, 16.956], [-2.608, 4.661, 16.966], [-6.563, 2.051, 17.314], [-1.516, 0.808, 17.317], [-5.303, 4.568, 17.321], [-0.266, 3.329, 17.328], [-6.037, 6.608, 19.046], [-0.986, 5.391, 19.082], [-7.296, 4.092, 19.057], [-2.253, 2.879, 19.1], [-3.639, 5.262, 19.406], [1.363, 4.017, 19.377], [-4.899, 2.751, 19.408], [0.115, 1.516, 19.384]]}, "structure_relaxed_in_r2scan": {"lattice_angstrom": [[2.518, 5.035, 0.0], [-10.071, 2.518, 0.0], [-5.236, -1.187, 36.179]], "species": ["Re", "Re", "Re", "Re", "Re", "Re", "Re", "Re", "Re", "Re", "Re", "Re", "Re", "Re", "Re", "Re", "O", "O", "O", "O", "O", "O", "O", "O", "O", "C", "C", "C", "C", "C", "C", "C", "C", "C", "C", "C", "C", "C", "C", "C", "C", "C", "C", "C", "C", "C", "C", "C", "C", "C", "C", "C", "C", "C", "C", "C", "C", "C", "C", "C", "C", "C", "C", "C", "C", "C", "C", "C", "C", "C", "C", "C", "C", "C", "C", "C", "C", "C", "C", "C", "C", "C", "C", "C", "C", "C", "C", "C", "C", "C", "C", "C", "C", "C", "C", "C", "C", "C", "C", "C", "C", "C", "C", "C", "C", "C", "C", "C", "C", "C", "C", "C", "C", "C", "C", "C", "C", "C", "C", "C", "C", "C", "C", "C", "C", "C", "C", "C", "C", "C", "C", "C", "C", "C", "C", "C", "C", "C", "C", "C", "C", "C", "C", "C", "C", "C", "C", "C", "C", "C", "C", "C", "C", "C", "C", "C", "C", "C", "C", "C", "C", "C", "C", "C", "C", "C", "C", "C", "C", "C", "C", "C", "C", "C", "C", "C", "C", "C", "C", "C", "C", "C", "C", "C", "C", "C", "C", "C", "C", "C", "C", "C", "C", "C", "C", "C", "C", "C", "C", "C", "C", "C", "C", "C", "C", "C", "C", "C", "C", "C", "C", "C", "C", "C", "O", "O", "O", "O", "O", "O", "O", "O", "O", "Re", "Re", "Re", "Re", "Re", "Re", "Re", "Re", "Re", "Re", "Re", "Re", "Re", "Re", "Re", "Re", "Re", "Re", "Re", "Re", "Re", "Re", "Re", "Re", "Re", "Re", "Re", "Re", "Re", "Re", "Re", "Re", "Re", "Re", "Re", "Re", "Re", "Re", "Re", "Re"], "cartesian_positions_angstrom": [[-1.624, 3.397, -14.915], [-2.918, 0.876, -14.962], [-6.688, 4.716, -14.882], [-7.936, 2.161, -14.898], [-4.36, 3.318, -14.706], [-3.072, 5.816, -14.598], [0.748, 2.049, -14.547], [1.944, 4.648, -14.433], [-0.118, 4.056, -12.944], [-6.196, 2.823, -12.953], [-5.077, 5.454, -12.872], [-1.292, 1.632, -12.773], [-2.92, 3.974, -12.656], [-3.853, 1.552, -12.586], [-7.709, 5.199, -12.571], [-8.853, 2.792, -12.423], [0.126, 1.563, -11.169], [-5.183, 1.488, -11.115], [-7.575, 6.805, -11.054], [-2.499, 1.384, -11.066], [-0.002, 3.968, -10.972], [-2.528, 4.012, -10.83], [-4.996, 5.457, -10.81], [-7.594, 2.649, -10.535], [-7.481, 4.829, -10.476], [-7.532, 6.149, -9.866], [-5.026, 6.337, -9.842], [0.024, 1.76, -9.799], [-2.511, 1.754, -9.746], [-0.012, 3.42, -9.749], [-5.05, 1.782, -9.758], [-7.546, 3.732, -9.662], [-2.522, 3.394, -9.658], [-5.045, 3.337, -9.607], [-3.776, 1.351, -8.948], [-1.244, 1.37, -8.959], [1.268, 3.737, -8.948], [-6.293, 6.286, -8.954], [-3.776, 6.348, -8.931], [-8.828, 3.822, -8.887], [-1.255, 3.724, -8.871], [-3.801, 3.704, -8.86], [-6.274, 3.713, -8.836], [-1.256, 5.055, -8.093], [1.261, 5.058, -8.12], [-3.771, 5.034, -8.072], [-8.855, 2.519, -8.039], [-6.272, 5.024, -8.021], [-8.775, 5.045, -7.972], [-1.24, 2.53, -7.936], [-6.334, 2.494, -7.938], [-3.779, 2.503, -7.918], [0.009, 5.051, -7.184], [2.497, 5.038, -7.158], [-2.516, 5.04, -7.165], [-5.026, 5.042, -7.138], [-7.534, 5.036, -7.108], [0.018, 2.528, -7.092], [-7.585, 2.509, -7.104], [-2.508, 2.512, -7.072], [-5.047, 2.5, -7.071], [-7.556, 6.302, -6.238], [0.005, 3.797, -6.243], [0.008, 1.255, -6.236], [-2.513, 1.247, -6.232], [-5.048, 6.288, -6.225], [-2.508, 3.788, -6.231], [-5.037, 3.78, -6.225], [-2.518, 6.278, -6.224], [-7.56, 3.772, -6.222], [1.257, 3.788, -5.348], [-3.773, 1.248, -5.339], [-3.778, 6.285, -5.341], [-6.301, 6.294, -5.339], [-1.253, 3.787, -5.341], [-1.254, 1.248, -5.347], [-3.774, 3.786, -5.344], [-8.814, 3.777, -5.335], [-6.297, 3.776, -5.337], [-3.774, 2.519, -4.455], [-6.3, 5.034, -4.449], [-1.257, 2.513, -4.457], [1.262, 5.036, -4.45], [-3.78, 5.034, -4.448], [-8.811, 2.518, -4.45], [-6.294, 2.514, -4.452], [-1.257, 5.036, -4.448], [1.256, 2.523, -4.452], [-7.553, 2.518, -3.561], [-7.553, 5.036, -3.561], [-5.036, 2.518, -3.561], [-5.036, 5.036, -3.561], [-2.518, 2.518, -3.561], [-2.518, 5.036, -3.561], [0.0, 0.0, -3.561], [0.0, 2.518, -3.561], [0.0, 5.036, -3.561], [-7.553, 3.777, -2.67], [-7.553, 6.294, -2.67], [-5.036, 3.777, -2.67], [-5.036, 6.294, -2.67], [-2.518, 3.777, -2.67], [-5.036, 1.259, -2.67], [0.0, 1.259, -2.67], [0.0, 3.777, -2.67], [-2.518, 1.259, -2.67], [-3.777, 6.294, -1.78], [-6.294, 3.777, -1.78], [-3.777, 1.259, -1.78], [-3.777, 3.777, -1.78], [-1.259, 1.259, -1.78], [-1.259, 3.777, -1.78], [-6.294, 6.294, -1.78], [-8.812, 3.777, -1.78], [1.259, 3.777, -1.78], [-6.294, 2.518, -0.89], [-6.294, 5.036, -0.89], [-3.777, 2.518, -0.89], [-3.777, 5.036, -0.89], [-1.259, 2.518, -0.89], [-1.259, 5.036, -0.89], [-8.812, 2.518, -0.89], [1.259, 2.518, -0.89], [1.259, 5.036, -0.89], [-2.518, 5.036, 0.0], [-5.036, 2.518, 0.0], [0.0, 5.036, 0.0], [-2.518, 2.518, 0.0], [0.0, 0.0, 0.0], [0.0, 2.518, 0.0], [-5.036, 5.036, 0.0], [-7.553, 2.518, 0.0], [-7.553, 5.036, 0.0], [-2.518, 6.294, 0.89], [-5.036, 3.777, 0.89], [-2.518, 1.259, 0.89], [-2.518, 3.777, 0.89], [0.0, 1.259, 0.89], [0.0, 3.777, 0.89], [-5.036, 6.294, 0.89], [-7.553, 3.777, 0.89], [-7.553, 6.294, 0.89], [-1.259, 3.777, 1.78], [-3.777, 1.259, 1.78], [1.259, 3.777, 1.78], [-1.259, 1.259, 1.78], [-6.294, 6.294, 1.78], [-8.812, 3.777, 1.78], [-3.777, 3.777, 1.78], [-3.777, 6.294, 1.78], [-6.294, 3.777, 1.78], [-1.259, 5.036, 2.67], [-3.777, 2.518, 2.67], [1.259, 5.036, 2.67], [-1.259, 2.518, 2.67], [-8.812, 2.518, 2.67], [1.259, 2.518, 2.67], [-3.777, 5.036, 2.67], [-6.294, 2.518, 2.67], [-6.294, 5.036, 2.67], [0.0, 2.518, 3.561], [0.0, 5.036, 3.561], [-7.553, 5.036, 3.561], [0.0, 0.0, 3.561], [-5.036, 5.036, 3.561], [-7.553, 2.518, 3.561], [-2.518, 2.518, 3.561], [-2.518, 5.036, 3.561], [-5.036, 2.518, 3.561], [-5.039, 3.78, 4.446], [-5.037, 6.293, 4.45], [-0.001, 1.262, 4.446], [-7.551, 3.778, 4.45], [-2.522, 6.291, 4.447], [-7.548, 6.29, 4.444], [-0.001, 3.785, 4.455], [-2.517, 3.769, 4.458], [-2.518, 1.26, 4.458], [-8.813, 3.761, 5.324], [-3.778, 6.31, 5.33], [1.268, 3.789, 5.319], [-3.789, 3.766, 5.325], [-6.293, 6.274, 5.349], [-6.292, 3.797, 5.352], [-3.788, 1.237, 5.348], [-1.251, 1.283, 5.35], [-1.257, 3.776, 5.375], [1.262, 2.517, 6.166], [-3.785, 5.038, 6.175], [-3.808, 2.472, 6.21], [1.285, 5.085, 6.207], [-8.807, 2.453, 6.224], [-6.294, 2.58, 6.23], [-1.275, 5.017, 6.285], [-6.292, 5.036, 6.301], [-1.241, 2.537, 6.291], [-7.552, 2.513, 7.111], [-7.619, 5.036, 7.12], [-2.574, 2.521, 7.129], [-2.605, 5.03, 7.141], [0.054, 5.035, 7.128], [-10.052, 2.514, 7.141], [-5.051, 2.526, 7.152], [-4.969, 5.042, 7.16], [0.09, 2.52, 7.151], [-2.51, 1.261, 7.914], [-7.933, 3.759, 7.918], [-7.941, 6.302, 7.954], [-2.96, 3.766, 7.96], [-4.639, 6.311, 7.976], [-2.936, 6.303, 7.99], [0.436, 3.791, 7.967], [-4.613, 3.78, 8.002], [0.452, 1.243, 8.003], [-2.472, 1.264, 9.133], [-7.379, 3.782, 9.15], [-5.007, 1.25, 9.244], [-7.53, 6.25, 9.262], [-2.553, 3.753, 9.27], [-5.064, 6.291, 9.282], [0.06, 3.81, 9.246], [0.112, 1.304, 9.326], [-4.97, 3.786, 9.349], [-6.27, 5.053, 10.641], [-7.411, 2.623, 10.778], [-1.147, 3.772, 10.751], [-7.589, 7.459, 10.88], [-3.727, 3.636, 10.968], [-2.363, 1.344, 11.092], [1.213, 2.362, 11.254], [-2.563, 6.176, 11.204], [-4.523, 5.627, 12.746], [-5.816, 3.184, 12.781], [0.596, 4.448, 12.772], [-0.704, 2.009, 12.881], [-7.185, 5.642, 13.113], [-8.474, 3.046, 13.105], [-2.155, 4.369, 13.212], [-3.472, 1.845, 13.228], [0.933, 2.669, 14.926], [-4.192, 3.913, 14.921], [-0.449, 0.167, 14.965], [-5.51, 1.4, 14.958], [-6.9, 3.789, 15.247], [-1.849, 2.585, 15.312], [-5.631, 6.289, 15.291], [-0.549, 5.075, 15.282], [-8.835, 3.297, 17.026], [-3.799, 2.076, 17.033], [-7.626, 5.848, 17.06], [-2.584, 4.618, 17.068], [-6.5, 1.991, 17.369], [-1.463, 0.753, 17.386], [-5.231, 4.506, 17.36], [-0.212, 3.26, 17.368], [-5.943, 6.504, 19.1], [-0.913, 5.3, 19.152], [-7.264, 4.028, 19.125], [-2.208, 2.779, 19.16], [-3.603, 5.181, 19.495], [1.358, 3.927, 19.487], [-4.894, 2.698, 19.494], [0.169, 1.437, 19.448]]}}], "run_times": ["structure search with the learned potential PET-MAD, 3 runs (216 to 263 atoms): 2,022 to 2,659 s each on 16 vCPUs (AMD EPYC).", "r²SCAN relaxation in our DFT code (263 atoms): 1,454 s on 16 vCPUs (Intel Xeon).", "r²SCAN single point in our DFT code (263 atoms): 2,196 s on 16 vCPUs (AMD EPYC)."]}